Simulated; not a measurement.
{"formula": "CeMnO4", "space_group": "I-4m2", "property": "magnetic ground state among collinear orders", "method": {"name": "r²SCAN+U (U = 1 eV on Ce and 1.7 eV on Mn)", "program": "dft", "known_error": "On oxides and halides with a U in our tests, it told rightly whether a magnet has a net moment or is an antiferromagnet in 158 of 184, missed measured ordered moments by 0.3 μB on average, and gave an order to 10 of 11 that really have none."}, "notes": ["The moments are spins alone, and a site's is that within a sphere whose radius is about 0.4 of its atom's shortest bond.", "A label such as O1 counts that element's sites, in the structure's order.", "The polarisation is averaged over about 0.1 eV."], "caution": "Some of these results are doubtful; see the notes after them.", "values": {"magnetic_order": "ferromagnetic", "kind_of_order_is_decided_in_this_method": false, "net_moment_μB_per_formula_unit": 3.0, "magnetisation_T": 0.41, "site_moments_μB": {"Mn": 2.79, "O1": -0.13}, "spin_polarisation_at_fermi_level_percent": 35, "whole_band_gap_of_the_insulating_spin_eV": 1.88, "list_of_orders": [{"order": "parallel spins", "energy_meV_per_magnetic_atom": 0}, {"order": "spins opposed in none of the Mn–Mn pairs at 4.00 Å and all at 6.01 Å", "energy_meV_per_magnetic_atom": 3.6}, {"order": "spins opposed in 1/4 of the Mn–Mn pairs at 4.00 Å and 1/4 at 6.01 Å", "energy_meV_per_magnetic_atom": 23}, {"order": "spins opposed in half of the Mn–Mn pairs at 4.00 Å and half at 6.01 Å", "energy_meV_per_magnetic_atom": 37}, {"order": "spins opposed in all of the Mn–Mn pairs at 4.00 Å and half at 6.01 Å", "energy_meV_per_magnetic_atom": 71}]}, "structure": {"cell": {"a": 3.996, "c": 10.615}, "sites": [["Ce", "2a", 0, 0, 0], ["Mn", "2c", 0, 0.5, 0.25], ["O", "4e", 0, 0, 0.2198], ["O", "4f", 0, 0.5, 0.075]], "relaxed_in": "r²SCAN+U (U = 1 eV on Ce and 1.7 eV on Mn)", "starting_structure": "a calculated one from the Alexandria database"}, "ground_state": {"method": "r²SCAN+U", "program": "dft", "energy_above_hull_meV_per_atom": 312}, "notes_on_the_results": {"notes": ["By their coarse meshes of k-points, the list's energies can be several meV off.", "The magnetic order is undecided, since the lowest states are too close to rank with confidence. One of them has opposed spins and no net moment, and the values are for another. The pairs that O bridges at over 140° are Mn–O–Mn at 4.00 Å (162°).", "This is the lowest state found from six collinear starts. The list's distances and energies, per Mn, are from rougher runs with fewer k-points, on the structure relaxed from parallel spins. With the full k-points, and relaxed only where that promised a gain, the best other state lies 3.8 meV per Mn higher. The list leaves out the state without moments, which lies at +3172.", "The electrons with a U may settle in several states, and this is the lowest that a search found in this cell.", "It is a half-metal, with its gap in the minority spin. The polarisation's average reaches an edge of that gap, so the polarisation isn't a half-metal's 100% in the other spin, and the crystal may only be near one.", "The crystal comes out as a metal with its U, which suits insulators: a U favours moments, and an order of charges or orbitals that would open a gap can be missed."]}}